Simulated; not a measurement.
{"formula": "RbCeSe2", "space_group": "R-3m", "property": "orbital make-up of the electronic states", "method": {"name": "r²SCAN+rVV10, with Löwdin's projections of the states", "program": "our DFT code", "known_error": "In our tests on 61 crystals, our DFT code and VASP agreed within 0.05 eV on a centre and 1 point on a share nine times in ten, but another choice of orbitals often changes a share by 10 to 60% of itself, and typically moves a centre by 0.1 eV, or by 0.3 for an early metal's d and 0.7 for a metal's p."}, "notes": ["Our DFT code projects the states on free atoms' orbitals, made orthogonal by Löwdin's method, and our own script averages over energy, so counts and shares are approximate.", "A shell's centre is the mean energy of the middle 80% of its filled states, over all its element's atoms, and its marks are the means around their 10% and 90% points. Its count includes its share of the bonds, so a formally empty shell has one too.", "Energies are from the valence-band top, and states are counted down to −12 eV, or −17 for Rb 4p, Ce 5d and Se 4p. A shell may have gaps between its marks, so its centre is a mean and needn't be a level. Weight in a distant band can pull a mark far out, and the centre too.", "The shares of the highest filled and the lowest empty state are means over any states that are degenerate with them. Those within 0.3 eV can differ, since a flatter band nearby can outweigh that state.", "The rest of the states lies in shells that aren't named, such as most elements' outer s, or in no orbital, as between the atoms. Most metals' empty p shells aren't projected on, so their neighbours' counts and shares take in part of that weight.", "The d shell of Ce is wide enough to take in part of the neighbours' states, so its weight in the filled states can be too high.", "These states are calculated without spin–orbit coupling, which would split Ce 4f, Rb 4p and Se 4p.", "The remaining notes are on the crystal's structure and ground state.", "r²SCAN leaves the 4f electron of trivalent Ce at the Fermi level, which can make an insulator a metal. A partly filled 4f shell has several states in r²SCAN, and a calculation can end in one that is up to 0.1 eV per atom above the lowest.", "r²SCAN+rVV10 can choose the wrong magnetic order, or give one to a crystal that really has none."], "caution": "The crystal's structure or ground state is in some doubt; see the notes after the results.", "structure": {"cell": {"a": 4.394, "c": 23.62}, "sites": [["Rb", "3a", 0, 0, 0], ["Ce", "3b", 0, 0, 0.5], ["Se", "6c", 0, 0, 0.2343]], "relaxed_in": "r²SCAN+rVV10", "starting_structure": "a measured one from the Crystallography Open Database"}, "values": {"filled_shells": {"Rb 4p": {"electrons_per_atom": 6.0, "centre_eV": -11.63, "lower_mark_eV": -12.0, "upper_mark_eV": -11.5}, "Ce 5d": {"electrons_per_atom": 1.7, "centre_eV": null, "lower_mark_eV": null, "upper_mark_eV": -2.4}, "Ce 4f": {"electrons_per_atom": 1.2, "centre_eV": -0.24, "lower_mark_eV": -2.0, "upper_mark_eV": 0.0}, "Se 4p": {"electrons_per_atom": 4.8, "centre_eV": -2.59, "lower_mark_eV": -3.4, "upper_mark_eV": -1.9}}, "shares_within_0.3_eV_of_the_valence_band_top_percent": {"Ce 4f": 99}, "shares_within_0.3_eV_of_the_conduction_band_bottom_percent": {"Ce 4f": 89, "Ce 5d": 6, "Se 4p": 2, "the rest": 3}, "shares_of_the_highest_filled_state_percent": {"Ce 4f": 100}, "shares_of_the_lowest_empty_state_percent": {"Ce 4f": 93, "Ce 5d": 5, "the rest": 1}}, "ground_state": {"method": "r²SCAN+rVV10", "program": "our DFT code", "energy_above_hull_meV_per_atom": 0, "magnetic_order": "antiferromagnetic", "kind_of_order_is_decided_in_this_method": false}, "notes_on_the_results": {"notes": ["Part of Ce 5d lies far down, among the s bands, which pull its lower mark down to −11.4 eV, and can pull its centre too, which comes out at −3.64 eV, so neither is given as a value.", "The highest energy at which Rb 4p holds most of the states is −11.23 eV, and the next band begins 7.25 eV above that.", "The remaining notes are on the crystal's structure and ground state.", "The magnetic order is undecided, since the lowest states are too close to rank with confidence.", "Beside the open 4f shell of trivalent Ce, the gap in r²SCAN+rVV10 usually opens at the 4f levels, and one of this size was typically a third of HSE06's in our tests."]}, "run_times": {"this_property": ["Our DFT code, r²SCAN+rVV10 single point with density of states (8 atoms, 196 k-points, 1,352-point k-mesh for the density of states, spin-polarised): 55 s on 16 vCPUs (AMD EPYC)."]}}